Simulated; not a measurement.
{"material": "amorphous Si₅₆Ge₂₄Mg₂₀ oxide", "nominal_atomic_percent": {"Ge": 8.57, "Mg": 7.14, "O": 64.29, "Si": 20.0}, "how_its_cells_were_made": "The learned potential PET-MAD-S 1.6 cooled 6 melts of about 100 atoms (starting temperature 3800 to 4300 K) at 83 to 94 K/ps, with its pressure corrected to DFT's, to 45% of their starting temperature, and then to 300 K in a few ps. VASP, in r²SCAN+rVV10 without spin, then relaxed each glass's atoms and volume at 0 K. Springs kept the hot anions from pairing. So fast a quench leaves more disorder than a real glass has, and the composition may really crystallise or unmix.", "cell": "Number 3 of 6. One cell's values scatter about the glass's.", "atoms_in_the_cell": {"Ge": 9, "Mg": 7, "O": 65, "Si": 20}, "structure": {"method": "A learned potential's quench, last relaxed in r²SCAN+rVV10 by our DFT code.", "cubic_cell_side_angstrom": 11.162, "positions_angstrom": {"Ge": [[8.52, 10.0, 10.63], [8.27, 6.56, 5.83], [9.53, 1.91, 3.04], [0.75, 6.37, 10.13], [7.53, 1.07, 8.15], [3.21, 1.13, 5.82], [7.97, 4.81, 10.46], [2.06, 10.04, 8.61], [0.23, 6.12, 4.84]], "Mg": [[0.58, 10.87, 5.81], [6.13, 4.03, 6.46], [1.9, 5.68, 1.87], [8.83, 9.79, 7.36], [7.0, 7.61, 8.61], [9.96, 1.2, 10.91], [10.92, 1.4, 7.87]], "O": [[0.57, 4.47, 5.33], [6.06, 1.96, 0.68], [8.24, 8.87, 0.77], [5.67, 8.64, 3.5], [8.06, 9.26, 9.13], [0.62, 4.38, 2.33], [2.47, 2.0, 7.18], [9.96, 0.32, 3.52], [3.99, 5.77, 9.38], [6.14, 10.66, 1.87], [8.48, 6.32, 11.08], [7.49, 2.86, 7.93], [8.25, 7.78, 7.03], [6.38, 4.13, 2.05], [1.7, 9.65, 10.28], [8.18, 0.47, 11.02], [7.3, 0.3, 6.56], [9.78, 3.09, 4.28], [0.63, 8.81, 1.39], [1.53, 2.94, 0.28], [8.82, 4.84, 8.94], [6.16, 0.54, 9.06], [11.15, 4.78, 10.3], [5.94, 0.03, 4.36], [3.69, 3.9, 2.46], [2.39, 10.93, 5.26], [10.56, 2.1, 1.59], [9.8, 7.12, 1.96], [8.0, 9.71, 3.71], [0.86, 6.85, 3.28], [4.8, 0.9, 6.51], [11.02, 2.23, 9.63], [8.3, 3.42, 0.32], [0.21, 1.68, 5.87], [7.18, 6.92, 2.15], [8.04, 4.88, 6.42], [4.21, 1.23, 2.3], [1.91, 6.51, 0.19], [3.64, 10.77, 8.64], [5.95, 7.34, 10.19], [6.25, 4.71, 10.23], [7.9, 2.03, 2.53], [9.84, 10.16, 5.75], [0.74, 10.84, 7.82], [10.03, 3.35, 7.04], [10.87, 7.8, 10.26], [6.47, 2.54, 5.31], [1.78, 2.04, 2.7], [4.26, 3.96, 7.48], [3.22, 6.29, 6.88], [3.52, 2.4, 4.62], [4.07, 2.11, 9.35], [2.37, 8.59, 7.71], [0.97, 7.24, 5.95], [10.56, 8.99, 3.66], [1.06, 6.37, 8.41], [5.86, 5.95, 7.44], [6.92, 6.66, 4.78], [4.98, 6.04, 3.25], [10.37, 10.29, 10.8], [9.16, 0.55, 8.35], [9.69, 6.42, 4.81], [4.5, 0.1, 11.04], [2.02, 3.71, 8.98], [4.55, 5.66, 0.76]], "Si": [[7.16, 2.88, 1.37], [6.2, 7.11, 3.42], [8.39, 7.33, 1.18], [5.24, 0.66, 1.2], [1.9, 7.13, 7.28], [0.34, 9.12, 10.97], [10.8, 3.13, 5.55], [6.14, 1.03, 5.61], [0.84, 3.43, 10.06], [0.83, 2.94, 1.75], [6.44, 10.07, 3.34], [4.35, 5.61, 7.81], [5.19, 5.98, 10.45], [4.96, 4.88, 2.12], [4.6, 0.58, 9.49], [3.33, 2.36, 3.03], [8.66, 3.97, 7.62], [9.49, 10.08, 4.19], [11.03, 7.97, 2.53], [3.22, 2.92, 8.25]]}}, "density": {"method": "The volume that VASP's r²SCAN+rVV10 gave after the learned potential's quench.", "known_error": "It was 4% from the measured density (root mean square) in 45 oxide glasses and dense films.", "g_per_cm3": 2.9}, "thermal_conductivity": {"method": "Calculated by the harmonic theory of Allen and Feldman, in r²SCAN+rVV10 without spin, by our plane-wave PAW DFT code. That relaxed the cell's atoms again at its volume, to 0.003 eV/Å, and found its force constants by perturbation theory, at 500 eV and Γ. They were interpolated to 4×4×4 wavevectors, with the long-ranged forces of the Born charges. A mode's diffusivity sums its couplings to the others by the heat flux, and we gave that sum's delta function a Gaussian's standard deviation of 1.3 meV, which is four spacings of the lower half of the modes. The modes have Bose–Einstein statistics, and the structure is frozen at every temperature. Anharmonicity, the long free paths of sound waves, any electrons' heat and a film's interfaces are left out.", "known_error": "It usually reads low, and it failed its check on films. For about 55 bulk oxide glasses at room temperature, it gave a median 0.8 of the measured value, and 0.65 to 1.1 for eight in ten. About a quarter of those were measured as diffusivities, which we multiplied by our own heat capacities. For 19 oxide and nitride films the median was 0.8 too, but that range was 0.5 to 1.6, and it predicted the changes between one laboratory's films no better than assuming none. In–Zn and In–Ga–Zn oxides read 0.45 to 0.75, and no oxide of Hf or Zr could be checked. Other temperatures are nearly unchecked, and the cold values can be much lower still, as Si₃N₄'s was at 100 K.", "at_300_k_w_per_m_k": 0.812, "along_x_y_and_z_at_300_k_w_per_m_k": [0.69, 0.838, 0.907], "by_temperature_w_per_m_k": {"100 K": 0.456, "150 K": 0.605, "200 K": 0.7, "250 K": 0.764, "300 K": 0.812, "400 K": 0.876, "500 K": 0.917, "600 K": 0.944}}, "dielectric_response": {"method": "Perturbation theory in r²SCAN+rVV10 by our DFT code, on a shifted 2×2×2 mesh, with the ions' part from the harmonic modes at Γ. One soft mode can dominate that part in a cell.", "known_error": "These weren't themselves checked against measurements. In 356 oxide cells both constants were a median 2% above those of a method in VASP, whose static constant erred by about 25% against measured oxides. That one was 1.6 to 1.8 times too high for five of nine films with much La or Zr, and only 0.4 to 0.6 of the four highest measured constants, those of Nb₂O₅, SrTa₂O₆, LaLuO₃ and a bismuth borate.", "electronic_dielectric_constant": 2.45, "static_dielectric_constant": 6.53, "mean_born_charges_e": {"Ge": 3.21, "Mg": 2.04, "O": -1.66, "Si": 3.23}}, "run_times": ["r²SCAN+rVV10 relaxation, perturbation theory with a field and Allen–Feldman sums in our DFT code (101 atoms): 473 s on 16 vCPUs (AMD EPYC)."]}